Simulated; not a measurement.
{"formula": "C4H6NiO6", "space_group": "P2_1/c", "property": "magnetic ordering temperature, exchange couplings and magnons", "method": {"name": "r²SCAN+U+rVV10 (U = 2.4 eV on Ni) fit to collinear orders' energies, with a classical Monte Carlo", "program": "The DFT code and UppASD 6.0.2", "known_error": "On oxides and fluorides with a U it was mostly too low, and came within a quarter of the measured ordering temperature for 7 of 9 in our first test but only 1 of 11 in a second, where it gave 0.1 to 2 times the measured one, and it was far too high for a ferromagnetic iodide."}, "notes": ["These values belong to the calculated collinear order, which may well not be the real one, and another order would have others.", "The couplings are from the energies of collinear orders, with the relaxed crystal held. 18 runs were made, in cells of up to 68 atoms. The k-meshes have 16 to 36 points.", "The model leaves out anisotropy, which can hold a collinear order against a small gain.", "The Curie–Weiss temperature is much rougher than an ordering temperature, and can have the wrong sign where couplings compete.", "A coupling's neighbours are the number of such pairs that an atom of its first site has, on average.", "With the same couplings, quantum spins S would have mean-field and Curie–Weiss temperatures (S + 1)/S times as large as these classical ones.", "With a U the couplings and magnons may still be too strong. Classical spins order too low, which can hide that in the temperature.", "The remaining notes are on the crystal's structure and ground state.", "In our tests on oxides of divalent Mn or Ni, the gap in r²SCAN with a U was mostly too narrow, by up to 1.8 eV.", "r²SCAN+U+rVV10 can choose the wrong magnetic order, or give one to a crystal that really has none."], "caution": "Some of these results are doubtful; see the notes after them.", "structure": {"cell": {"a": 4.978, "b": 6.894, "c": 8.951, "beta": 108.45}, "sites": [["Ni", "2a", 0, 0, 0], ["H", "4e", 0.2088, 0, 0.4163], ["H", "4e", 0.3472, 0.1851, 0.3234], ["H", "4e", 0.4695, 0.198, 0.0668], ["C", "4e", 0.0985, 0.7026, 0.2162], ["C", "4e", 0.1988, 0.1548, 0.3879], ["O", "4e", 0.1984, 0.617, 0.3473], ["O", "4e", 0.239, 0.6739, 0.6691], ["O", "4e", 0.265, 0.2332, 0.0289]], "relaxed_in": "r²SCAN+U+rVV10 (U = 2.4 eV on Ni)", "starting_structure": "a measured one from the Crystallography Open Database"}, "values": {"neel_temperature_K": 18, "mean_field_temperature_K": 39, "curie_weiss_temperature_K": -40, "model_keeps_the_order": false, "magnon_bandwidth_meV": null, "mean_spins_with_what_they_induce_μB": {"Ni": 2.0}, "chief_couplings": [{"pair": "Ni–Ni", "distance_Å": 4.98, "neighbours": 2, "spins": "parallel", "J_meV": -0.04}, {"pair": "Ni–Ni", "distance_Å": 5.65, "neighbours": 4, "spins": "opposed", "J_meV": -2.52}, {"pair": "Ni–Ni", "distance_Å": 6.53, "neighbours": 4, "spins": "opposed", "J_meV": -0.02}, {"pair": "Ni–Ni", "distance_Å": 6.89, "neighbours": 2, "spins": "parallel", "J_meV": -0.01}, {"pair": "Ni–Ni", "distance_Å": 8.95, "neighbours": 2, "spins": "parallel", "J_meV": -0.01}]}, "ground_state": {"method": "r²SCAN+U+rVV10", "program": "dft", "energy_above_hull_meV_per_atom": 146, "magnetic_order": "antiferromagnetic"}, "notes_on_the_results": {"notes": ["They are fitted to E = −Σ J e·e over pairs of unit vectors, so a positive J favours parallel spins. There are 7 couplings, out to 9.0 Å, which take in those of longer bonds. Of the couplings, 2 are too small to tell from none, and taken as none. The fit has no separate term for 2 bonds within that reach. The fit misses the energies by 0.01 meV per spin, where those energies span 10 meV per spin.", "All of one atom's couplings add up to: Ni +10.0 meV. In such a sum each counts as positive where it favours this order. In the model, parallel spins lie 10 meV per spin above this order, with the structure held.", "Cooled in UppASD, the model ends in another collinear order, 0.02 meV per spin below this order. That gain is 0.3% of the cooled state's energy. In that state the Ni–Ni pairs at 4.98 Å that are parallel in this order have a mean cosine of −1.00, and the Ni–Ni pairs at 6.53 Å that are opposed in this order have a mean cosine of +1.00.", "In a classical Monte Carlo (UppASD) the cooled state orders at 18 K, against 39 K in mean field. That state isn't the collinear order that was calculated, but is nearly level with it and has no net moment either, so its temperatures are taken for the crystal's. In one direction its order has next to no stiffness, since its layers or chains are hardly coupled or since couplings cancel, and a lone layer or chain of such spins never quite orders. So the Monte Carlo's figure is only an estimate: the temperature at which the order spreads across the finite sample that was simulated, or across one of its layers. Whether and where the real crystal orders would depend on its anisotropy and on quantum fluctuations, which are left out.", "The remaining notes are on the crystal's structure and ground state.", "Its volume ends 10% smaller and its cell's b ends 10% shorter than in the measured structure from which it began. The calculation leaves out thermal and zero-point expansion."]}, "run_times": {"this_property": ["r²SCAN+U+rVV10 single point, 18 runs (spin-polarised): from 9 s (34 atoms, 36 k-points) to 25 s (68 atoms, 16 k-points) on 16 vCPUs (AMD EPYC), summing to 5.0 min.", "UppASD, classical Heisenberg Monte Carlo temperature scan with the model's ground state (2 spins and 14 couplings per cell, supercells of some thousands of spins): 57 s on 16 vCPUs (AMD EPYC).", "Together these used 95 vCPU-minutes."]}}